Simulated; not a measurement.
{"formula": "CrCo4Ga3", "space_group": "P4/mmm", "property": "electric field gradients and quadrupole couplings", "method": {"name": "r²SCAN", "program": "dft", "known_error": "In our tests on 74 crystals, none a known magnet or with a U, 83 quadrupole couplings lay typically 10% from the measured ones, but small ones can be far off, and in four salts with nearly degenerate d orbitals Fe's Mössbauer splittings were mostly 1.6 to 3 times too large."}, "notes": ["The gradients are for atoms at rest. Vzz is the tensor's principal value of largest size. A coupling is the size of eQVzz/h, for the isotope's tabulated quadrupole moment Q (Stone, IAEA, INDC(NDS)-0833, 2021). A site's number counts its element's sites in the structure's order.", "The gradients are those of the magnetic state, whose order, uneven filling of the orbitals or slight distortion can give a site a gradient or an asymmetry that the structure's symmetry forbids. Where it makes a site's atoms differ, the largest is given. An NQR line leaves out the hyperfine field of that order, which would split it.", "The remaining notes are on the crystal's structure and ground state.", "r²SCAN puts the magnetic metals Cr, Fe and Co too low in energy beside many of their compounds, so one that has been made can seem unstable, most of all where that element is among its competing phases.", "r²SCAN can give a metal moments that are too large, or that the real one lacks, and can choose the wrong order."], "caution": "Some of these results are doubtful; see the notes after them.", "values": {"sites": {"Cr": {"Vzz_1e21_V_per_m2": -1.78, "asymmetry": 0.0, "isotope": "53Cr", "quadrupole_coupling_size_MHz": 6.44, "highest_NQR_line_MHz": 3.22}, "Co1": {"Vzz_1e21_V_per_m2": 0.63, "asymmetry": 0.0, "isotope": "59Co", "quadrupole_coupling_size_MHz": 6.42, "highest_NQR_line_MHz": 1.38}, "Co2": {"Vzz_1e21_V_per_m2": -1.32, "asymmetry": 0.0, "isotope": "59Co", "quadrupole_coupling_size_MHz": 13.4, "highest_NQR_line_MHz": 2.87}, "Ga1": {"Vzz_1e21_V_per_m2": 0.22, "asymmetry": 0.0, "Vzz_axis": "along c", "isotope": "69Ga", "quadrupole_coupling_size_MHz": 0.892, "highest_NQR_line_MHz": 0.446}, "Ga2": {"Vzz_1e21_V_per_m2": -1.99, "asymmetry": 0.0, "Vzz_axis": "along c", "isotope": "69Ga", "quadrupole_coupling_size_MHz": 8.25, "highest_NQR_line_MHz": 4.12}}}, "structure": {"cell": {"a": 2.846, "c": 11.455}, "sites": [["Cr", "1a", 0, 0, 0], ["Co", "2h", 0.5, 0.5, 0.1231], ["Co", "2h", 0.5, 0.5, 0.3762], ["Ga", "1b", 0, 0, 0.5], ["Ga", "2g", 0, 0, 0.2467]], "relaxed_in": "r²SCAN", "starting_structure": "a calculated one from the Alexandria database"}, "ground_state": {"method": "r²SCAN", "program": "dft", "energy_above_hull_meV_per_atom": 37, "magnetic_order": "antiferromagnetic", "kind_of_order_is_decided_in_this_method": false}, "notes_on_the_results": {"notes": ["By Löwdin's projections, Ga1's p orbital along the axis of Vzz holds 0.81 electrons, and the two across it 0.81 each on average; Ga2's p orbital along the axis of Vzz holds 0.90 electrons, and the two across it 0.82 each on average. These counts move charge from anions to cations, so they compare only between sites with like neighbours, and to about 0.03 electron. In our tests an imbalance of under 0.2 electron followed the gradient poorly.", "At Cr, Co1 and Co2, a coarser mesh of k-points may change the gradient by up to a quarter, or by 0.04 × 10²¹ V/m² where it is small.", "The remaining notes are on the crystal's structure and ground state.", "The magnetic order is undecided, since the lowest states are too close to rank with confidence."]}, "run_times": {"this_property": ["r²SCAN single point with electric field gradients, 2 runs (16 atoms, spin-polarised): 60 s (576 k-points) and 2.6 min (968 k-points) on 16 vCPUs (AMD EPYC).", "r²SCAN single point (16 atoms, 576 k-points, spin-polarised): 90 s on 16 vCPUs (AMD EPYC).", "Together these used 82 vCPU-minutes."]}}